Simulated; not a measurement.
{"formula": "Mg3SiO4F2", "space_group": "Pnma", "property": "lattice thermal conductivity", "of": {"temperature_K": 600}, "method": {"name": "the phonons' Boltzmann equation with three-phonon, four-phonon and isotope scattering, and wave-like tunnelling between branches, on forces from r²SCAN", "program": "The DFT code, phono3py 4.13 and FourPhonon 1.3, with our own scripts for the force constants", "known_error": "In our test of r²SCAN near 300 K on 44 crystals that are bonded in three dimensions, it lay typically 13% above single crystals' measured values and 50% above polycrystals', and one in ten was off by a factor of 2."}, "notes": ["The conductivity is a mean over directions, for the perfect lattice as it is at 0 K, whether or not that survives to this temperature.", "The force constants were fitted to the forces in 36 randomly displaced supercells, with Born charges found by perturbation theory with r²SCAN.", "The strongest bonds set the cubic forces' share, which says little of a loosely held atom.", "The carriers' medians are weighted by the heat that each mode carries, and that of the free path needn't be the product of the other two. These medians follow whichever modes still carry the heat, so more scattering can raise them.", "Branches are counted from the lowest at each wavevector.", "The phonons' mesh has 105 wavevectors, and a listed mode's share of the heat is that of all its equivalent wavevectors together. The modes nearest Γ also stand for the longer waves that the mesh misses, so their shares, and those of the lowest frequencies, depend on the mesh.", "Tunnelling between branches is in the conductivity, and is left out of the shares of the heat and of the medians.", "The grains' walls are taken to scatter every phonon. The values by axis within one grain have the bulk crystal's tunnelling.", "An element's sites are numbered in the order in which the structure lists them.", "Wavevectors q are in the reciprocal axes of the conventional cell.", "The remaining notes are on the crystal's structure and ground state.", "The gap in r²SCAN is typically 20 to 30% too narrow, by our tests."], "structure": {"cell": {"a": 10.248, "b": 8.718, "c": 4.707}, "sites": [["Mg", "4c", 0.0933, 0.25, 0.0065], ["Mg", "8d", 0.1328, 0.5698, 0.51], ["Si", "4c", 0.2802, 0.25, 0.5806], ["O", "4c", 0.279, 0.25, 0.2378], ["O", "4c", 0.4261, 0.25, 0.7226], ["O", "8d", 0.2086, 0.103, 0.7325], ["F", "8d", 0.0331, 0.0846, 0.2732]], "relaxed_in": "r²SCAN", "starting_structure": "a measured one from the Crystallography Open Database"}, "values": {"conductivity_W_per_m_K": 4.7, "conductivity_by_axis_W_per_m_K": {"a": 4.3, "b": 4.6, "c": 5.3}, "isotopically_pure_conductivity_W_per_m_K": 4.8, "conductivity_in_100_nm_grains_W_per_m_K": 4.0, "conductivity_by_axis_within_one_100_nm_grain_W_per_m_K": {"a": 3.7, "b": 4.0, "c": 4.4}, "frequency_below_which_heat_is_carried_in_100_nm_grains_cm-1": {"50%": 109, "90%": 276}, "percent_of_heat_by_the_lowest_three_branches_in_100_nm_grains": 56, "lattice_thermal_diffusivity_mm2_per_s": 1.3, "isochoric_heat_capacity_MJ_per_m3_K": 3.55, "heat_carriers": {"median_free_path_nm": 15, "median_speed_km_per_s": 4.4, "median_lifetime_ps": 2.8, "percent_of_heat_capacity_that_carries_half_the_heat": 0.72}, "frequency_below_which_heat_is_carried_cm-1": {"50%": 101, "90%": 237}, "percent_of_heat_by_frequency_cm-1": {"0 to 100": 47, "100 to 150": 31, "150 to 200": 9, "200 to 250": 4, "250 to 300": 2, "300 to 350": 2, "350 to 400": 1, "over 400": 5}, "percent_of_heat_by_branch": {"1": 19, "2": 25, "3": 18, "4": 7, "5": 7, "6": 2, "7 to 120": 21}, "modes_that_carry_the_most_heat": [{"branch": 3, "at": "q = (0, 0, 1/7)", "equivalent_wavevectors": 2, "frequency_cm-1": 89, "speed_km_per_s": 8.5, "lifetime_ps": 6.6, "percent_of_heat": 4.7}, {"branch": 2, "at": "q = (0, 1/5, 1/7)", "equivalent_wavevectors": 4, "frequency_cm-1": 62, "speed_km_per_s": 4.8, "lifetime_ps": 11, "percent_of_heat": 4.1}, {"branch": 3, "at": "q = (0, 1/5, 0)", "equivalent_wavevectors": 2, "frequency_cm-1": 61, "speed_km_per_s": 7.8, "lifetime_ps": 8.7, "percent_of_heat": 3.5}, {"branch": 2, "at": "q = (1/3, 1/5, 1/7)", "equivalent_wavevectors": 8, "frequency_cm-1": 81, "speed_km_per_s": 4.5, "lifetime_ps": 5.7, "percent_of_heat": 3.4}, {"branch": 2, "at": "q = (1/3, 0, 1/7)", "equivalent_wavevectors": 4, "frequency_cm-1": 74, "speed_km_per_s": 4.7, "lifetime_ps": 8.8, "percent_of_heat": 3.4}, {"branch": 3, "at": "q = (1/3, 0, 0)", "equivalent_wavevectors": 2, "frequency_cm-1": 87, "speed_km_per_s": 7.7, "lifetime_ps": 4.7, "percent_of_heat": 3.1}, {"branch": 4, "at": "q = (1/3, 1/5, 0)", "equivalent_wavevectors": 4, "frequency_cm-1": 102, "speed_km_per_s": 7.2, "lifetime_ps": 3.2, "percent_of_heat": 2.8}, {"branch": 5, "at": "q = (1/3, 1/5, 1/7)", "equivalent_wavevectors": 8, "frequency_cm-1": 131, "speed_km_per_s": 7.0, "lifetime_ps": 1.7, "percent_of_heat": 2.4}], "heat_capacity_weighted_anharmonic_linewidth_percent_of_frequency": 3.0, "cubic_forces_at_classical_thermal_displacements_percent_of_harmonic": 20, "four_phonon_percent_of_heat_carrying_phonons_scattering": 8, "tunnelling_percent_of_conductivity": 20}, "ground_state": {"method": "r²SCAN", "program": "dft", "energy_above_hull_meV_per_atom": 0, "magnetic_order": "none"}, "notes_on_the_results": {"notes": ["The conductivity would be 7% higher without four-phonon scattering, and unchanged in the relaxation-time approximation.", "Our own correction for the longest sound waves, which phono3py's mesh samples poorly, gives 14% of the conductivity.", "Tunnelling isn't calculated again for the mean values without four-phonon scattering, with one isotope of each element and in grains, but is held at 0.97 W/(m K).", "By the fitted force constants, the lowest optical mode at Γ is 111 cm⁻¹, moving the atoms mostly along b, with 40% of its kinetic energy on O (26% on O3), 35% on Mg (31% on Mg2) and 20% on Si; and the lowest mode of the waves that double the cell, at q = (1/2, 0, 0), is 68 cm⁻¹, moving the atoms mostly along b, with 36% of its kinetic energy on Mg (26% on Mg2 and 10% on Mg1), 33% on O (18% on O3), 15% on F and 15% on Si.", "A separate calculation of its harmonic spectrum, by frozen waves, found no imaginary mode at its own wavevectors."]}, "run_times": {"this_property": ["Drawing of randomly displaced supercells: 3 s on 4 vCPUs (AMD EPYC).", "r²SCAN single point, 40 runs: from 12 s (200 atoms, 1 k-point) to 47 s (200 atoms, 4 k-points) on 16 vCPUs (AMD EPYC), summing to 16 min.", "r²SCAN DFPT permittivity and Born charges with their ground state (40 atoms, 24 k-points, further k-points of its own for the field's response): 28 s on 16 vCPUs (AMD EPYC).", "phono3py and FourPhonon, phonon Boltzmann transport with three-phonon scattering and randomly sampled four-phonon processes, after a fit of force constants to given forces (40 atoms, 105 three-phonon q-points): 7.9 min on 16 vCPUs (AMD EPYC).", "Together these used 6.4 vCPU-hours."]}}